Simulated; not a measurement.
{"formula": "InAl2F9", "space_group": "P321", "property": "Bader charges", "method": {"name": "r²SCAN, with Bader's analysis of the density", "program": "our DFT code", "known_error": "In our tests on over 100 crystals, our DFT code's and VASP's mean charges of an element differed by 0.01 e in the median, and by about 0.3 e at most, in perchlorates, where our DFT code's match a calculation with all the electrons."}, "notes": ["Sites are numbered by element in the order of the structure's list, and are given only where an element's atoms differ by 0.05 e or more.", "A Bader charge is not an oxidation state: in a salt it's usually smaller, and in an alloy it also counts how the atoms share the space.", "Our own script averages the atoms' charges, and gives any maximum of the density on a bond between two like atoms of a non-metal or metalloid to those atoms.", "The remaining notes are on the crystal's structure and ground state.", "The gap of a halide in r²SCAN is typically 25 to 35% too narrow, by our tests."], "structure": {"cell": {"a": 5, "c": 6.775}, "sites": [["In", "1a", 0, 0, 0], ["Al", "2d", "1/3", "2/3", 0.351], ["F", "3f", 0.5864, 0, 0.5], ["F", "6g", 0.0761, 0.352, 0.1933]], "relaxed_in": "r²SCAN", "starting_structure": "a calculated one, made by putting other elements into a structure from the Materials Project or the Crystallography Open Database and relaxing it with the learned potential PET-OMat"}, "values": {"mean_charges_e": {"In": 2.28, "Al": 2.65, "F": -0.84}, "charges_of_unlike_sites_e": {"F1": -0.89, "F2": -0.82}, "mean_basin_volumes_Å3": {"In": 11.6, "Al": 3.0, "F": 14.2}}, "ground_state": {"method": "r²SCAN", "program": "our DFT code", "energy_above_hull_meV_per_atom": 28, "magnetic_order": "none"}, "run_times": {"this_property": ["Our DFT code, r²SCAN single point with Bader charges (12 atoms, 288 k-points): 13 s on 4 vCPUs (AMD EPYC)."]}}